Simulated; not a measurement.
{"formula": "BaGa(BO3)F2", "space_group": "P6_3/m", "property": "point defect", "of": {"defect": "F vacancy"}, "method": {"name": "r²SCAN supercell at one k-point, searched from several starting structures in PBEsol, corrected for its size, and set against HSE06's band edges", "program": "VASP 6.6.1, with our DFT code for the band edges and the permittivity, and pydefect 0.10.1 for the correction", "known_error": "Seven anion vacancies' levels were 0.6 eV from measured ones on average; formation energies were 0.5 eV off for Schottky and Frenkel pairs, nearly all in halides, and a like calculation of neutral oxygen vacancies was 0.8 eV off."}, "notes": ["Charges from +1 to −1 were calculated, in a supercell of 64 atoms whose images lie 9.6 Å apart. There, at one mean-value k-point, away from Γ, VASP relaxed five defect structures with PBEsol, and then, with r²SCAN, the best at each charge that the defect held. A relaxation stops, often at its first step in the second functional, once it is predicted to gain under 4 meV more in the first or 8 meV in the second, and that gain is counted. One that runs out of steps may have up to 50 meV left. The size correction (after Kumagai and Oba) uses a static permittivity of 9.4 to 10.1 by axis.", "The remaining notes are on the crystal's structure and ground state.", "The gap in r²SCAN is typically 20 to 30% too narrow, by our tests."], "caution": "Some of these results are doubtful; see the notes after them.", "values": {"host_band_gap_eV": 7.21, "stable_charges": [1, -1], "transition_levels": [{"charges": "+1/-1", "above_valence_band_eV": 5.0, "below_conduction_band_eV": 2.21}], "formation_energy_with_fermi_level_at_valence_band_top_eV": {"+1": -3.56, "0": 1.65, "-1": 6.44}, "formation_energy_with_fermi_level_in_mid_gap_eV": 0.04, "growth_for_these_energies": {"favours_the_defect": "most", "chemical_potentials_from_elements_at_0_K_eV": {"F": -4.39}, "in_equilibrium_with": ["solid BaF₂ from the Materials Project", "solid Ga₂O₃ from the Materials Project", "solid GaO from our own calculations", "solid Ba₃B₆O₁₁F₂ from the Materials Project"]}, "opposite_growth": {"chemical_potentials_from_elements_at_0_K_eV": {"F": -2.79}, "in_equilibrium_with": ["O₂ gas at 1000 K and 1 bar", "solid BaB₂O₃F₂ from our own calculations", "solid BaGaF₅ from the Materials Project", "solid Ga₆(BO₃)₅F₃ (structure by analogy)"], "adds_to_formation_energy_eV": 1.6}, "capture_of_a_carrier": {"charge_before": -1, "captures": "hole", "zero_phonon_line_eV": 4.79, "relaxation_energy_eV": 1.79, "mean_phonon_energy_meV": 54, "huang_rhys_factor": null, "classical_barrier_to_nonradiative_capture_eV": 1.25, "emission_peak_if_radiative_eV": 3.0, "emission_width_at_300_K_eV": 0.83}}, "structure": {"cell": {"a": 4.894, "c": 9.579}, "sites": [["Ba", "2b", 0, 0, 0], ["Ga", "2c", "1/3", "2/3", 0.25], ["B", "2d", "2/3", "1/3", 0.25], ["O", "6h", 0.3753, 0.0652, 0.25], ["F", "4f", "1/3", "2/3", 0.0457]], "relaxed_in": "r²SCAN", "starting_structure": "a measured one from the Crystallography Open Database"}, "ground_state": {"method": "r²SCAN", "program": "our DFT code", "energy_above_hull_meV_per_atom": 0, "magnetic_order": "none"}, "notes_on_the_results": {"notes": ["Aligned by the mean electrostatic potential, HSE06's valence-band top lies 0.86 eV below r²SCAN's, and its conduction-band bottom 0.37 eV above r²SCAN's, whose gap is 5.98 eV with the supercell's settings. Unless it is said below, a deep level stays put while those edges move, so its depth changes by that edge's shift.", "The level (+1/−1) takes more than one electron at once (negative U), and there the charge 0 lies 0.21 eV higher.", "At a charge of +1, its nearest Ga (at first 1.96 Å away) moves about 0.2 Å outwards. At a charge of −1, its nearest Ga (at first 1.96 Å away) moves about 0.85 Å inwards.", "At a charge of −1 the defect can capture a hole from the valence-band top, which frees 4.79 eV. The atoms then move, by 6.9 amu^½ Å in mass-weighted distance, and give 1.79 eV to phonons, so the emission peaks at 3.00 eV. Of that relaxation, 0.52 eV is the correction for the cell's size, mostly for the ions' polarisation beyond it. The motion and its forces are only those within the cell. By the forces that set off that motion, the phonons' mean energy is 54 meV, and so the Huang–Rhys factor is 33. That makes the band 0.73 eV wide at half its height in the cold, and 0.83 eV at 300 K. The two states' parabolas cross 1.3 eV up, which is the classical barrier to capture without light. Any error in HSE06's gap passes into these energies. This capture is at the level (0/−1), 4.79 eV above the valence-band top and 2.42 eV below the conduction-band bottom. That isn't among the levels above, since the state at a charge of 0 misses being stable by 0.21 eV where it comes nearest. In that state, with one unpaired electron and 43% of the atoms' spin on one Ga, its nearest Ga (at first 1.96 Å away) moves about 0.2 Å inwards. Stiff modes rule the phonons' mean energy, and far softer ones the atoms' motion, so that Huang–Rhys factor can't be trusted. The hole is taken from its band's edge, though by this method it first traps itself in this crystal, by 1.03 eV, which would lower the zero-phonon line by as much. In our tests in GaN, this method's emission peaks were 0.15 to 0.9 eV too low.", "F₂ and O₂ are taken as no richer than at 1000 K and 1 bar, and all else is at 0 K. With the Fermi level less than 3.56 eV above the valence-band top, or less than 0.77 eV below the conduction-band bottom, its energy is below zero, so it would form until it had pushed the Fermi level back.", "HSE06 often makes so wide a gap too narrow, by a few tenths of an eV or, in the widest, by over 2 eV, so levels may lie further from one edge or both than is given, and one just inside the true gap may be missed. The edges' error also passes into the formation energies of charged states, and of those with a shallow or localised carrier."]}, "run_times": {"this_property": ["Our DFT code, r²SCAN single point (16 atoms, 75 k-points): 12 s on 4 vCPUs (AMD EPYC).", "Our DFT code, HSE06 single point with band energies (16 atoms, 32 k-points, bands at 1 k-point): 29 s on 16 vCPUs (AMD EPYC).", "Our DFT code, r²SCAN single point with band energies (16 atoms, 108 k-points, bands at 4 k-points): 19 s on 4 vCPUs (Intel Xeon).", "Our DFT code, r²SCAN DFPT Γ-point phonons, permittivity and Born charges with their ground state (16 atoms, 75 k-points, further k-points of its own for the field's response): 20 s on 16 vCPUs (AMD EPYC).", "pydefect, finite-size charge corrections, 5 runs: 2 s each on 4 vCPUs, summing to 10 s.", "Its runs, timed or not, include those on the perfect crystal, and any on an element, but not those behind its hull of competing phases."]}}